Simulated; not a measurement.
{"material": "OsO2", "space_group": "Pa-3 (205)", "method": "Plane-wave PAW DFT in our DFT code, on a perfect, fully ordered crystal, which may really be disordered, or stable only at another pressure or temperature. The main method, r²SCAN, relaxed it at 0 K within its space group, and searched its primitive cell for a lower electronic or magnetic state. Its Fermi surface is in r²SCAN, PBEsol, LAK (the meta-GGA of Lebeda, Aschebrock and Kümmel), HSE06 and r²SCAN with spin–orbit coupling, all from that structure and any moments, with no further search. Spin–orbit coupling is left out unless it's named. The interpolated bands were cut into sheets at a row of energies, for a thermal mean at 295 K, and Chambers's formula was summed over the electrons' semiclassical orbits on them, without magnetic breakdown. Except in any section on phonons, the scattering isn't calculated. Every state is assumed to have either the same mean free path λ or the same relaxation time, whose size then cancels from the weak-field Hall coefficient.", "definitions": "The Hall tensor R is that of E = (R B) × J, and is negative for electrons. Its mean is a third of its trace. The Hall density is 1/|eR|, from that mean, and counts the carriers only for a single round pocket. ρλ is the resistivity times an equal path, and its mean is that of the mean conductivity. The Hall mobility is the size of the mean R over the mean resistivity, so in an anisotropic metal it mixes directions. It's left out where the anisotropy is extreme, or puts it above the mobility for every choice of axes. The ballistic conductance is per area of the named plane. x lies along a, y in the plane of a and b, and z at right angles to both.", "tests": "Our tests, as shares of a Hall tensor's largest component (or of 0.5e-10 m³/C, if that is more), for assumed scattering: in the main method, finer meshes and sheets moved about 4,000 metals' tensors at 0 K by a median 0.3%, about one in 100 by over 10%, and the worst by 56%. Our own sum over the triangles stands in for the orbits where the usual sheets failed, where ρλ differs over tenfold between directions, or where the tensors at 0 and 295 K lie very far apart. In PBEsol, VASP with BoltzTraP2 repeated 131 cells of up to 8 atoms within a median 2.5% for equal paths and 5% for equal times, though a tenth were over about 20% off, and the worst 73%. The finer settings moved the mean transverse magnetoresistance at 100 T nm by a median 0.3% of itself and up to 20%, where it's over 0.001%. HSE06's k-mesh is twice as coarse as the others', and neither it nor the phonons' meshes were tested.", "lab_check": "Our Hall coefficients missed their lab check, which was fixed beforehand for equal paths. In 15 nonmagnetic compounds at room temperature, two of them silicides and none an aluminide, the main method's differed from the measured ones by a median 59%, with one sign wrong, and 5 of 14 elements' signs were wrong too. For equal times the compounds' differed by 57%, with no sign wrong. With the phonons' own scattering they differed by 39%, with no sign wrong, in the 14 that gave a value. Most of the measurements are of films or were read off figures, and three doubtful ones were left out. Other studies of three of our worst misses, which we looked for only afterwards, differ from those used by up to tenfold and lie nearer to ours, so these figures may overstate our errors up to twofold.", "doubts": ["Some of these results are doubtful; see the notes after them."], "with_the_phonons'_scattering": "Its phonons weren't calculated, so its stability is unchecked too.", "Hall_coefficient_at_295_K_for_assumed_scattering_1e-10_m3_C": {"r²SCAN": {"equal_mean_free_paths": 5.79, "equal_relaxation_times": 2.26}, "PBEsol": {"equal_mean_free_paths": 5.76, "equal_relaxation_times": 2.43}, "LAK": {"equal_mean_free_paths": 5.88, "equal_relaxation_times": 2.2}, "HSE06": {"equal_mean_free_paths": 7.08, "equal_relaxation_times": 2.52}, "r²SCAN with spin–orbit coupling": {"equal_mean_free_paths": 8.69, "equal_relaxation_times": 5.12}}, "its_mean_for_equal_paths": {"sign": "All 5 methods with a value have it positive, though they share that assumption.", "range_across_methods_1e-10_m3_C": 2.93, "as_percent_of_their_mean_size": 44.0}, "from_that_mean": {"r²SCAN": {"sign": "as of holes", "Hall_density_1e22_per_cm3": 1.08, "Hall_density_per_atom": 0.104, "Hall_mobility_for_each_nm_of_path_cm2_V_s": 3.9}, "PBEsol": {"sign": "as of holes", "Hall_density_1e22_per_cm3": 1.08, "Hall_density_per_atom": 0.105, "Hall_mobility_for_each_nm_of_path_cm2_V_s": 3.88}, "LAK": {"sign": "as of holes", "Hall_density_1e22_per_cm3": 1.06, "Hall_density_per_atom": 0.103, "Hall_mobility_for_each_nm_of_path_cm2_V_s": 3.93}, "HSE06": {"sign": "as of holes", "Hall_density_1e22_per_cm3": 0.882, "Hall_density_per_atom": 0.0853, "Hall_mobility_for_each_nm_of_path_cm2_V_s": 4.3}, "r²SCAN with spin–orbit coupling": {"sign": "as of holes", "Hall_density_1e22_per_cm3": 0.719, "Hall_density_per_atom": 0.0696, "Hall_mobility_for_each_nm_of_path_cm2_V_s": 3.64}}, "by_band_in_r²SCAN_for_equal_paths": {"about": "The bands near the Fermi level, upwards in energy, but for those with next to no part. Two that a screw axis sticks together on a face of the zone count as one.", "bands": [{"percent_of_the_conductivity": 72.9, "part_of_the_mean_Hall_coefficient_1e-10_m3_C": 7.18}, {"percent_of_the_conductivity": 27.1, "part_of_the_mean_Hall_coefficient_1e-10_m3_C": -1.4}]}, "magnetoresistance": {"about": "The rise of the resistivity in a field, in % and to no finer than 0.001, for equal paths. It depends only on the field times the path. A mean is over fields and currents along x, y and z. These values have no lab check.", "transverse_mean": {"r²SCAN": {"100 T nm": 1.3, "1000 T nm": 47.0}, "PBEsol": {"100 T nm": 1.5, "1000 T nm": 50.0}, "LAK": {"100 T nm": 1.2, "1000 T nm": 45.0}, "HSE06": {"100 T nm": 1.1, "1000 T nm": 44.0}, "r²SCAN with spin–orbit coupling": {"100 T nm": 1.5, "1000 T nm": 50.0}}, "longitudinal_mean": {"r²SCAN": {"100 T nm": 0.99, "1000 T nm": 30.0}, "PBEsol": {"100 T nm": 1.2, "1000 T nm": 34.0}, "LAK": {"100 T nm": 0.92, "1000 T nm": 27.0}, "HSE06": {"100 T nm": 0.76, "1000 T nm": 21.0}, "r²SCAN with spin–orbit coupling": {"100 T nm": 0.94, "1000 T nm": 31.0}}}, "Fermi_surface": {"r²SCAN": {"rho_lambda_1e-16_ohm_m2": 14.8, "mean_speed_1e5_m_s": 3.13, "ballistic_conductance_1e15_S_m2": {"(001)": 0.51, "(110)": 0.504, "(111)": 0.5}}, "PBEsol": {"rho_lambda_1e-16_ohm_m2": 14.8, "mean_speed_1e5_m_s": 2.97, "ballistic_conductance_1e15_S_m2": {"(001)": 0.509, "(110)": 0.503, "(111)": 0.499}}, "LAK": {"rho_lambda_1e-16_ohm_m2": 15.0, "mean_speed_1e5_m_s": 3.17, "ballistic_conductance_1e15_S_m2": {"(001)": 0.505, "(110)": 0.499, "(111)": 0.497}}, "HSE06": {"rho_lambda_1e-16_ohm_m2": 16.5, "mean_speed_1e5_m_s": 4.2, "ballistic_conductance_1e15_S_m2": {"(001)": 0.454, "(110)": 0.455, "(111)": 0.454}}, "r²SCAN with spin–orbit coupling": {"rho_lambda_1e-16_ohm_m2": 23.9, "mean_speed_1e5_m_s": 2.01, "ballistic_conductance_1e15_S_m2": {"(001)": 0.302, "(110)": 0.317, "(111)": 0.314}}}, "at_0_K": {"Hall_coefficient_1e-10_m3_C": {"r²SCAN": {"equal_mean_free_paths": 5.58, "equal_relaxation_times": 2.45}}, "largest_change_of_a_component_with_finer_meshes_and_sheets_in_r²SCAN": {"equal_mean_free_paths": {"1e-10_m3_C": 0.014, "percent_of_the_largest_component": 0.3}, "equal_relaxation_times": {"1e-10_m3_C": 0.009, "percent_of_the_largest_component": 0.4}}}, "copper_calculated_likewise": {"Hall_coefficient_at_295_K_1e-10_m3_C": {"with_the_phonons'_scattering": {"r²SCAN": -0.399, "PBEsol": -0.389, "RPBE": -0.477}, "equal_mean_free_paths": {"r²SCAN": -0.357, "PBEsol": -0.358, "LAK": -0.35, "HSE06": -0.375}, "equal_relaxation_times": {"r²SCAN": -0.452, "PBEsol": -0.453, "LAK": -0.444, "HSE06": -0.472}}, "transverse_magnetoresistance_at_100_T_nm_percent": {"r²SCAN": 0.027, "PBEsol": 0.027, "LAK": 0.027, "HSE06": 0.028}}, "structure_in_r²SCAN": {"conventional_cell": {"lengths_A": [4.879, 4.879, 4.879], "angles_deg": [90.0, 90.0, 90.0]}, "primitive_vectors_A": [[4.879, 0.0, 0.0], [0.0, 4.879, 0.0], [0.0, 0.0, 4.879]], "fractional_sites": [["Os", 0.0, 0.0, 0.0], ["Os", 0.5, 0.0, 0.5], ["Os", 0.0, 0.5, 0.5], ["Os", 0.5, 0.5, 0.0], ["O", 0.3491, 0.3491, 0.3491], ["O", 0.1509, 0.6509, 0.8491], ["O", 0.6509, 0.8491, 0.1509], ["O", 0.8491, 0.1509, 0.6509], ["O", 0.6509, 0.6509, 0.6509], ["O", 0.8491, 0.3491, 0.1509], ["O", 0.3491, 0.1509, 0.8491], ["O", 0.1509, 0.8491, 0.3491]]}, "notes_on_the_results": {"doubts": ["In HSE06 the program warned of a possible lower state, with a gap or unpaired spins, though true metals can get that warning too. None was searched for."]}, "run_times": ["r²SCAN relaxation of the crystal, with a search for lower electronic states, in our DFT code (12 atoms): 62 s on 32 vCPUs (Intel Xeon).", "r²SCAN Fermi sheets at 295 K, with their orbits in a magnetic field, in our DFT code (12 atoms): 225 s on 16 vCPUs (AMD EPYC).", "r²SCAN Fermi sheets at 0 K, with their orbits in a magnetic field, in our DFT code, 2 runs (12 atoms): 25 to 56 s each on 16 vCPUs (AMD EPYC, Intel Xeon).", "PBEsol Fermi sheets at 295 K, with their orbits in a magnetic field, in our DFT code (12 atoms): 184 s on 16 vCPUs (Intel Xeon).", "LAK Fermi sheets at 295 K, with their orbits in a magnetic field, in our DFT code (12 atoms): 120 s on 16 vCPUs (AMD EPYC).", "HSE06 Fermi sheets at 295 K, with their orbits in a magnetic field, in our DFT code (12 atoms): 104 s on 16 vCPUs (AMD EPYC).", "r²SCAN with spin–orbit coupling Fermi sheets at 295 K, with their orbits in a magnetic field, in our DFT code (12 atoms): 199 s on 16 vCPUs (AMD EPYC 9755)."]}